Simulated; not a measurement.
{"formula": "C11H11NO2", "space_group": "P2_1", "property": "Bader charges", "method": {"name": "r²SCAN+rVV10, with Bader's analysis of the density", "program": "our DFT code", "known_error": "In our tests on over 100 crystals, our DFT code's and VASP's mean charges of an element differed by 0.01 e in the median, and by about 0.3 e at most, in perchlorates, where our DFT code's match a calculation with all the electrons."}, "notes": ["Sites are numbered by element in the order of the structure's list, and are given only where an element's atoms differ by 0.05 e or more.", "A Bader charge is not an oxidation state: in a salt it's usually smaller, and in an alloy it also counts how the atoms share the space.", "Our own script averages the atoms' charges, and gives any maximum of the density on a bond between two like atoms of a non-metal or metalloid to those atoms.", "The remaining notes are on the crystal's structure and ground state.", "In a crystal of molecules, the gap in r²SCAN+rVV10 was typically 35 to 45% narrower than by G₀W₀ in our tests."], "values": {"mean_charges_e": {"C": 0.25, "H": 0.1, "O": -1.24, "N": -1.35}, "charges_of_unlike_sites_e": {"C1": -0.04, "C2": -0.05, "C3": -0.06, "C4": 1.52, "C5": -0.04, "C6": -0.05, "C7": 1.51, "C8": -0.03, "C9": -0.03, "C10": 0.05, "C11": -0.04, "H1": 0.03, "H2": 0.07, "H3": 0.54, "H4": 0.06, "H5": 0.09, "H6": 0.02, "H7": 0.04, "H8": 0.04, "H9": 0.06, "H10": 0.05, "H11": 0.07}, "mean_basin_volumes_Å3": {"C": 9.2, "H": 6.0, "O": 18.4, "N": 14.6}}, "structure": {"cell": {"a": 6.554, "b": 6.891, "c": 10, "beta": 103.51}, "sites": [["C", "2a", -0.003, 0, 0.4288], ["C", "2a", 0.0966, 0.0049, 0.5673], ["C", "2a", 0.1114, 0.0319, 0.3299], ["C", "2a", 0.1909, 0.9277, 0.91], ["C", "2a", 0.3116, 0.0424, 0.6104], ["C", "2a", 0.3249, 0.0717, 0.3716], ["C", "2a", 0.3316, 0.2029, 0.8359], ["C", "2a", 0.3439, 0.8544, 0.8308], ["C", "2a", 0.3444, 0.5517, 0.2054], ["C", "2a", 0.4174, 0.035, 0.7637], ["C", "2a", 0.424, 0.0791, 0.5108], ["H", "2a", 0.0043, 0.9762, 0.6423], ["H", "2a", 0.0348, 0.0255, 0.2213], ["H", "2a", 0.1067, 0.2107, 0.9583], ["H", "2a", 0.1693, 0.4679, 0.602], ["H", "2a", 0.2701, 0.7428, 0.7584], ["H", "2a", 0.2796, 0.4332, 0.255], ["H", "2a", 0.2792, 0.5426, 0.0948], ["H", "2a", 0.2963, 0.6902, 0.2411], ["H", "2a", 0.4166, 0.0918, 0.2954], ["H", "2a", 0.4096, 0.6104, 0.4595], ["H", "2a", 0.4736, 0.7855, 0.9039], ["O", "2a", 0.0804, 0.8315, 0.9668], ["O", "2a", 0.3743, 0.3737, 0.8328], ["N", "2a", 0.1963, 0.127, 0.9096]], "relaxed_in": "r²SCAN+rVV10", "starting_structure": "a measured one from the Crystallography Open Database"}, "ground_state": {"method": "r²SCAN+rVV10", "program": "our DFT code", "energy_above_hull_meV_per_atom": 147, "magnetic_order": "none"}, "run_times": {"this_property": ["Our DFT code, r²SCAN+rVV10 single point with Bader charges (50 atoms, 90 k-points): 28 s on 16 vCPUs (AMD EPYC)."]}}